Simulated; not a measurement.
{"formula": "NiPd3Cu12", "space_group": "P4/mmm", "property": "Bader charges", "method": {"name": "r²SCAN, with Bader's analysis of the density", "program": "our DFT code", "known_error": "In our tests on over 100 crystals, our DFT code's and VASP's mean charges of an element differed by 0.01 e in the median, and by about 0.3 e at most, in perchlorates, where our DFT code's match a calculation with all the electrons."}, "notes": ["Sites are numbered by element in the order of the structure's list, and are given only where an element's atoms differ by 0.05 e or more.", "A Bader charge is not an oxidation state: in a salt it's usually smaller, and in an alloy it also counts how the atoms share the space.", "Our own script averages the atoms' charges, and gives any maximum of the density on a bond between two like atoms of a non-metal or metalloid to those atoms.", "Electrons between the atoms, as in an electride, count as an atom's unless the density has a maximum there."], "structure": {"cell": {"a": 3.65, "c": 14.5}, "sites": [["Ni", "1a", 0, 0, 0], ["Pd", "1b", 0, 0, 0.5], ["Pd", "2g", 0, 0, 0.2448], ["Cu", "1c", 0.5, 0.5, 0], ["Cu", "1d", 0.5, 0.5, 0.5], ["Cu", "2h", 0.5, 0.5, 0.2445], ["Cu", "4i", 0, 0.5, 0.1169], ["Cu", "4i", 0, 0.5, 0.3723]], "relaxed_in": "r²SCAN", "starting_structure": "a calculated one from the Alexandria database"}, "values": {"mean_charges_e": {"Ni": -0.07, "Pd": -0.4, "Cu": 0.11}, "charges_of_unlike_sites_e": {"Cu1": 0.02, "Cu2": 0.14, "Cu3": 0.14, "Cu4": 0.08, "Cu5": 0.13}, "mean_basin_volumes_Å3": {"Ni": 11.6, "Pd": 15.5, "Cu": 11.3}}, "ground_state": {"method": "r²SCAN", "program": "our DFT code", "energy_above_hull_meV_per_atom": 13, "magnetic_order": "none"}, "run_times": {"this_property": ["Our DFT code, r²SCAN single point with Bader charges (16 atoms, 1,176 k-points): 24 s on 16 vCPUs (AMD EPYC)."]}}